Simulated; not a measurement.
{"formula": "Ba2Au4AlSn3", "space_group": "P-4m2", "property": "optical response and colour of a metal", "method": {"name": "r²SCAN", "program": "dft", "known_error": "In our tests on 21 metals, its reflectance near 633 nm missed the measured one by 4 percentage points in the median, but by 19 to 28 in copper, TiN and AuAl₂, and in an earlier test by 38 in VN."}, "notes": ["The spectrum is that of independent particles, without local fields or spin–orbit coupling. The free electrons' damping isn't calculated, but taken as 0.1 eV. The transitions between bands are smeared by 0.1 eV, and their lifetimes, which would smooth peaks and dips, are left out.", "A reflectance is a flat surface's at normal incidence, and the colour is that of its mirror reflection in daylight. They and ε are means over polarisations. The film is free-standing and has that mean ε, and the sunlight is AM1.5G. The sphere is far smaller than the wavelength, and a value for a range is a mean over photon energy.", "r²SCAN puts the filled d bands of Au too high, so any transitions from them begin too low, in a true metal by some tenths of an eV.", "The lowest plasmon is taken as the first energy at which ε₁ rises through zero with an ε₂ under 2, or under 5 if that zero is sharp. The strongest peak of energy loss can lie far higher. Over 8 eV ε₁ often grazes zero, so the plasmon can be many eV wide, and another zero could have counted. Its energy hasn't been tested against measurement."], "structure": {"cell": {"a": 4.77, "c": 11.146}, "sites": [["Ba", "2g", 0, 0.5, 0.246], ["Au", "1a", 0, 0, 0], ["Au", "1b", 0.5, 0.5, 0], ["Au", "2g", 0, 0.5, 0.6195], ["Al", "1c", 0.5, 0.5, 0.5], ["Sn", "1d", 0, 0, 0.5], ["Sn", "2g", 0, 0.5, 0.87]], "relaxed_in": "r²SCAN", "starting_structure": "a calculated one from the Alexandria database"}, "values": {"unscreened_plasma_energy_of_free_electrons_eV": 4.87, "least_unscreened_plasma_energy_over_polarisations_eV": 4.14, "polarisation_of_plasmon_and_onset": "across c", "lowest_plasmon_eV": 11.05, "interband_onset_eV": null, "reflectance_percent": {"450 nm": 49, "550 nm": 56, "633 nm": 54, "650 nm": 54}, "permittivity_at_633_nm": {"ε1": -2.2, "ε2": 17}, "interband_ε2": {"0.5 eV": 43, "0.75 eV": 31, "1 eV": 21, "1.25 eV": 19, "1.5 eV": 19, "2 eV": 17, "3 eV": 9.9, "5 eV": 6.2}, "plasmonic_quality_−ε1/ε2_at_633_nm": 0.13, "colour_CIELAB": {"L*": 79, "a*": -2, "b*": 5, "C*": 6}, "sunlight_absorbed_by_an_opaque_piece_percent": 40, "daylight_through_a_10_nm_film_percent": 28, "width_of_hyperbolic_range_eV": 0.0, "absorption_of_a_small_sphere_in_water_um2_per_um3": {"400 to 700 nm": 21, "700 to 1350 nm": 6.8}, "mean_interband_ε2_from_800_to_2500_nm": 25}, "ground_state": {"method": "r²SCAN", "program": "dft", "energy_above_hull_meV_per_atom": 33, "magnetic_order": "none"}, "notes_on_the_results": {"notes": ["The free electrons' plasma energy is 4.87 eV (5.2 across c and 4.1 along c). The plasmon is given for light polarised across c, where the crystal conducts best. With the transitions between bands, the lowest plasmon lies at 11.05 eV, where that polarisation's ε₁ rises through zero and ε₂, with the free electrons' part, is 1.2.", "For light polarised across c, the ε₂ of the transitions between bands is already over 1 at 0.3 eV, the lowest energy that is looked at, so no onset is given. A clear window, in which it stays under 1 just above the plasmon, is looked for only where the plasmon lies under 5 eV.", "At 633 nm, depending on the polarisation, it reflects 56% across c and 50% along c, a contrast of 6 points.", "The absorption of a small sphere of it in water has no strong, clear peak between 0.5 and 5 eV, but rises to 70 μm² per μm³ by 5 eV. The sphere's plasmon needs ε₁ near −3.5 and a small ε₂.", "From 2.51 eV to 3.53 eV, ε₁ is negative for one polarisation and positive for another, and that is the widest of several such stretches. But to count as hyperbolic it has to be larger in size than ε₂ in both, and no such range is 0.05 eV wide. Within that stretch it comes nearest at 2.68 eV, where ε is −4.8 + 11i across c and 0.70 + 9.6i along c."]}, "run_times": {"this_property": ["r²SCAN single point with independent-particle optics (10 atoms, 256 k-points, 128-point k-mesh for the optics, 154 bands, k·p interpolation between the k-points): 2.0 min on 4 vCPUs (AMD EPYC)."]}}